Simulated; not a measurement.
{"formula": "CsZn4SbO7", "space_group": "P6_3mc", "property": "refractive index and optical absorption", "method": {"name": "r²SCAN by independent particles, moved to HSE06's gap, without excitons, local fields, phonons or spin–orbit coupling", "program": "dft", "known_error": "In our tests on 54 crystals with direct gaps over 1.2 eV, it missed the refractive index measured below the gap by 3% on average, while Abbe numbers were about a quarter too high, and absorption near the edge was often only half the measured."}, "notes": ["If p, d or f levels of Sb form a band edge, spin–orbit coupling mixes them, which can shrink the spread between polarisations.", "The onsets share the error of HSE06's gap. In our tests on 31 oxides and halides of Zn, Cd, Ga, In, Ge, Sn or Sb, HSE06's gap was nearly always narrower than the measured one, by 0.55 eV on average.", "The remaining notes are on the crystal's structure and ground state.", "The gap of an oxide of Zn, Cd, In or tetravalent Sn in r²SCAN is often half the real one."], "structure": {"cell": {"a": 6.185, "c": 10.048}, "sites": [["Cs", "2b", "1/3", "2/3", 0], ["Zn", "2a", 0, 0, 0.0695], ["Zn", "6c", 0.1732, 0.8268, 0.3152], ["Sb", "2b", "1/3", "2/3", 0.6271], ["O", "2a", 0, 0, 0.2642], ["O", "6c", 0.1787, 0.8213, 0.5111], ["O", "6c", 0.4882, 0.5118, 0.7416]], "relaxed_in": "r²SCAN", "starting_structure": "a guess, made by putting other elements into another crystal's structure, and relaxing or resizing it with learned potentials"}, "values": {"refractive_index_at_long_wavelengths": 1.96, "electronic_permittivity": 3.86, "refractive_index_at_589_nm": 2.04, "refractive_index_at_589_nm_by_polarisation": {"across c": 2.03, "along c": 2.05}, "birefringence_at_long_wavelengths": 0.011, "birefringence_at_589_nm": 0.014, "abbe_number": 13, "onset_of_direct_absorption_at_1_per_μm_eV": 2.79, "onset_above_band_gap_eV": 0.04, "onset_of_direct_absorption_at_10_per_μm_eV": 3.77, "direct_absorption_at_589_nm_per_μm": 0, "efficiency_of_an_ideal_solar_cell_0.5_μm_thick_by_direct_absorption_percent": 7.1}, "ground_state": {"method": "r²SCAN", "program": "dft", "energy_above_hull_meV_per_atom": 0, "magnetic_order": "none"}, "notes_on_the_results": {"notes": ["Every transition is moved up by 1.17 eV, which makes the least direct gap 2.77 eV, as in HSE06. The band gap in HSE06 is 2.75 eV, and without phonons nothing is absorbed between the two.", "The transition across r²SCAN's least direct gap, at Γ, is allowed: its Kane energy 2|p|²/m is 3.10 eV, as a mean over polarisations (4.6 across c and 0.00 along c). That is summed over the 4 transitions within about 0.03 eV of the lowest. Another strong transition lies only 0.11 eV higher, and isn't counted.", "Some polarisation reaches 1 per μm at 2.78 eV, and at 2.88 eV all of them do, a spread of 0.10 eV. By axis, it is first reached at 2.78 eV across c and 2.88 eV along c.", "Up to 10 eV, the mean ε₂, smoothed by 0.1 eV, has a peak of 2.7 at 8.1 eV.", "Sunlight (AM1.5G) offers 3.5 mA/cm² above the band gap of 2.75 eV, of which a film 500 nm thick on a mirror, with no reflection at its front, absorbs 3.1. With only the radiative loss of a perfect absorber with that gap, a film's efficiency would be 7.1%."]}, "run_times": {"this_property": ["HSE06 single point with band energies (26 atoms, 48 k-points, bands at 5 k-points): 1.9 min on 16 vCPUs (Intel Xeon).", "r²SCAN single point with independent-particle optics (26 atoms, 75 k-points, 188 bands, k·p interpolation between the k-points): 1.7 min on 4 vCPUs (Intel Xeon).", "r²SCAN single point with independent-particle optics (26 atoms, 75 k-points, 1 k-point for the optics, 37 empty bands): 52 s on 4 vCPUs (Intel Xeon).", "Together these used 41 vCPU-minutes."]}}